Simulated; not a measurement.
{"formula": "Ba2OSe", "space_group": "Pmn2_1", "property": "point defect", "of": {"defect": "interstitial H"}, "method": {"name": "DD-RSH-CAM supercell at one k-point, with the atoms held where r²SCAN+rVV10 left them after a search in PBEsol, and corrected for its size", "program": "VASP 6.6.1, with our DFT code for the band gap and the permittivities, and pydefect 0.10.1 for the correction", "known_error": "Hydrogen's levels were 0.13 eV from measured ones on average in eight semiconductors."}, "notes": ["Charges from +1 to −1 were calculated, in a supercell of 48 atoms whose images lie 10.7 Å apart. There, at one mean-value k-point, away from Γ, VASP relaxed eleven defect structures with PBEsol, and then, with r²SCAN+rVV10, the best at each charge that the defect held. A relaxation stops, often at its first step in the second functional, once it is predicted to gain under 4 meV more in the first or 8 meV in the second, and that gain is counted. One that runs out of steps may have up to 50 meV left. The size correction (after Kumagai and Oba) uses a static permittivity of 13 to 22 by axis.", "Only its likeliest places were calculated, so a lower one may have been missed. Only the nearest neighbours are listed, so longer bonds may be left out.", "In our tests on nine oxides of Zn, Cd or main-group metals, DD-RSH-CAM's gap was always wider than the measured one, by 0.7 eV on average. So this gap may be too wide, and levels may lie nearer one edge or both than is given.", "The remaining notes are on the crystal's structure and ground state.", "The gap in r²SCAN+rVV10 is typically 20 to 30% too narrow, by our tests."], "caution": "The crystal's structure or ground state is in some doubt; see the notes after the results.", "structure": {"cell": {"a": 4.107, "b": 8.483, "c": 6.553}, "sites": [["Ba", "2a", 0, 0.07, 0], ["Ba", "2a", 0, 0.6508, 0.0856], ["O", "2a", 0, 0.1251, 0.6207], ["Se", "2a", 0, 0.6479, 0.5933]], "relaxed_in": "r²SCAN+rVV10", "starting_structure": "a calculated one from the Open Quantum Materials Database"}, "values": {"host_band_gap_eV": 3.63, "stable_charges": [1, -1], "transition_levels": [{"charges": "+1/-1", "above_valence_band_eV": 2.8, "below_conduction_band_eV": 0.84}]}, "ground_state": {"method": "r²SCAN+rVV10", "program": "our DFT code", "energy_above_hull_meV_per_atom": 104, "magnetic_order": "none"}, "notes_on_the_results": {"notes": ["VASP then ran DD-RSH-CAM on three of the defect's structures and on the perfect cell, with the atoms held. Those are the states that were stable in r²SCAN or might become so, and the hybrid hasn't tested any other charge. The valence-band top is the perfect cell's highest level, moved by r²SCAN's step from its k-point to the true top, and the gap of 3.6 eV is DD-RSH-CAM's by our DFT code. DD-RSH-CAM's share of exact exchange falls from 100% at short range to 22% at long range, which is the inverse of the crystal's electronic permittivity, and is half way between at 0.4 Å.", "As the Fermi level rises through the gap, the defect's charge goes from +1 to −1. (+1/−1) lies 2.80 eV above the valence-band top and 0.84 eV below the conduction-band bottom. It takes more than one electron at once (negative U), and there the charge 0 lies 0.81 eV higher by a hydrogen-like estimate.", "Counting from the valence-band top, the study from r²SCAN+rVV10's energies, in HSE06's gap of 2.9 eV, has (+1/−1) at 2.08 eV. That puts (+1/−1) 0.82 eV below HSE06's conduction-band bottom.", "At a charge of +1, it has 1 O at 0.98 Å. At a charge of −1, it has 4 Ba at 2.37 to 2.46 Å and 2 O at 2.67 Å.", "The remaining notes are on the crystal's structure and ground state.", "Another structure of this formula, one built by analogy with a form of Ba₂OTe, in space group P4/nmm, lies 75 meV per atom below the crystal."]}, "run_times": {"this_property": ["Our DFT code, r²SCAN DFPT permittivity and Born charges with their ground state (8 atoms, 72 k-points, further k-points of its own for the field's response): 21 s on 16 vCPUs (Intel Xeon).", "Our DFT code, RPA@r²SCAN dielectric matrix at one q-point with its ground state (8 atoms, 2 k-points, 952 empty bands, 150 eV screening cutoff): 12 s on 16 vCPUs (Intel Xeon).", "Our DFT code, DD-RSH-CAM single point (8 atoms, 54 k-points): 36 s on 16 vCPUs (Intel Xeon).", "Our DFT code, DD-RSH-CAM's screened stand-in single point with band energies (8 atoms, 54 k-points, bands at 4 k-points): 2.4 min on 16 vCPUs (Intel Xeon).", "Our DFT code, r²SCAN single point, 2 runs (8 atoms): 15 s (54 k-points) and 27 s (168 k-points) on 4 vCPUs (Intel Xeon).", "Our DFT code, r²SCAN single point with band energies, 3 runs (8 atoms): from 15 s (54 k-points, bands at 4 k-points) to 45 s (54 k-points, bands at 84 k-points) on 4 vCPUs (Intel Xeon), summing to 77 s.", "Our DFT code, HSE06 single point with band energies (8 atoms, 54 k-points, bands at 4 k-points): 80 s on 16 vCPUs (Intel Xeon).", "Our DFT code, r²SCAN DFPT Γ-point phonons, permittivity and Born charges with their ground state (8 atoms, 72 k-points, further k-points of its own for the field's response): 55 s on 16 vCPUs (Intel Xeon).", "pydefect, finite-size charge corrections, 13 runs: 2 s each on 4 vCPUs (AMD EPYC), summing to 26 s.", "Its runs, timed or not, include those on the perfect crystal, and the semilocal search for the defect's structures."]}}